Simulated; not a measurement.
{"reaction": "[Au(H₂O)₂]⁺ + CH₂N₅⁻ ⇌ [Au(CH₂N₅)(H₂O)] + H₂O", "what": "Binding of CH₂N₅⁻, to give Au(I) with 1 × 5-aminotetrazolate, at a net charge of 0", "ligand": {"name": "5-aminotetrazolate", "as_a_neutral_molecule": "CH₃N₅", "SMILES_without_its_movable_protons,_and_with_its_donors_numbered": "Nc1[n-:1][n:2][n:3][n:4]1"}, "about": "An equilibrium in water at 25 °C and infinite dilution, of the sort that decides what wet etches, cleans and polishes dissolve and keep in solution. A complex here has one central atom, and is given in its lowest form found, with whatever number of bound waters that has. Ions and ligands are crossed to fill series, so many of these species would really precipitate, polymerise or react further, or form too slowly to be seen, and none of that is considered.", "series": ["Binding of CH₂N₅⁻, to give M(I) with 1 × 5-aminotetrazolate, at a net charge of 0", "Binding of L, with a charge of −1, to give Au(I) with 1 × L, at a net charge of 0", "Binding of CH₂N₅⁻, to give Au(I) with n × 5-aminotetrazolate, at a net charge of +1 − n"], "method": {"solvent": "There are two models of the water, both inside a continuum. The fuller one gives each solute 12 explicit outer waters, beyond any that are bound to its centre. The other has no outer waters. The continuum has no hydrogen bonds, and hydrates small or highly charged ions too weakly, so without outer waters a reaction that neutralises charge is often too favourable by many powers of ten.", "structures": "The learned potential OrbMol-v2, with a cheap continuum and corrections from DFT, searched the number of bound waters, the donors, the protons' places, the shape and the conformation. The lowest forms were then relaxed in B3LYP-D4 by PySCF, in C-PCM water with SMD's radii, with def2-SVP on H to F, def2-TZVP on heavier atoms (less the main groups' f functions), and diffuse functions on N, chalcogens and halogens. They were ranked by their free energy in ωB97M-V, the main method, less 8 kJ/mol for each bound water, which is our estimate of its gain from outer waters. The lowest was given outer waters, as were any close second and any likely form with one or two more bound waters, which may last only among outer ones. The lowest of those was then taken, by that method and the potential's vibrations, or by DFT's own where those were in doubt. It's used in every method. The model with no outer waters uses the form from which that cluster was begun, which needn't be its own lowest. Except under its clusters, a species is described below as it is with no outer waters.", "outer_waters": "The learned potential searched about 250 arrangements of the outer waters on that form, and B3LYP-D4 relaxed the whole of the likeliest cluster in which the solute keeps its protons and ligands. Its vibrations are from one-sided differences of DFT's forces, less the potential's estimate of their anharmonic error. A solute X has the chemical potential of X(H₂O)₁₂, less that of (H₂O)₁₂ at a twelfth of the liquid's concentration. One minimum so stands for the liquid's many arrangements. Bound waters may come off as it relaxes, which leaves more than 12 outer ones, and those further ones are subtracted at water's own chemical potential. The solute's conformation isn't searched again among the waters, so it may keep an inner hydrogen bond that they would really open. A free ligand, or an ion with only water's ligands, usually has the mean of two or three independent searches. Any CCSD(T) value with outer waters is ωB97M-V's, plus what CCSD(T) changes in the reaction without them, in which each proton is for this counted as H₃O⁺ less H₂O. There is none if a species has another form among the waters.", "free_energies": "All methods share the terms for nuclear motion: a rigid rotor with B3LYP-D4's unscaled harmonic vibrations, from differences of its forces, with Grimme's free-rotor entropy for modes under about 100 cm⁻¹. Small imaginary wavenumbers, which waters' nearly free turns often give, count as real. The terms include the spin's multiplicity and the symmetry number, which for a complex and its clusters is that of its donors on the nearest ideal polyhedron, halved if it's chiral and its ligand isn't. A linear complex has the whole molecule's, if that is larger. Other forms, conformers and orbital degeneracy aren't counted. Solutes are at 1 mol/L, and water is the pure liquid.", "energies": "Final energies are single points by PySCF, in the def2-TZVPD basis with density fitting, in SMD's continuum of water at 25 °C, with SMD18's radii for Br and I and at least 2 Å for each metal. Elements past Kr have def2's scalar-relativistic core potentials, and there is no other relativity, no spin–orbit coupling and no counterpoise correction. The second continuum is C-PCM, with 1.2 times the van der Waals radii (1.32 Å for H, and at least 2.4 Å for metals) and no surface tensions. The values in a vacuum are on the same structures. There most ions with two or more negative charges don't bind their last electrons, which only the basis holds in. CCSD(T) is a composite estimate of its basis limit in a vacuum, with ωB97M-V's solvation energy added: Hartree–Fock in quadruple zeta, MP2's correlation extrapolated from triple and quadruple zeta (both by PySCF), and Psi4's DLPNO-CCSD(T) less its local MP2 in triple zeta, with its normal cut-offs, but for a tight one on pairs and looser ones on triples. The bases are jun-cc-pV(n+d)Z for H, B to F and Al to Cl, cc-pwCVnZ for the d block, and aug-cc-pwCVnZ less its highest diffuse shell for the heavier p block, with core potentials from Cu on. The d block's outer cores and the heavier p block's d shells are correlated, and other cores are frozen. On 14 small reactions of ours, the local approximation was 0.014 eV (0.6% of their mean size) from canonical CCSD(T) on average, and at most 0.04 eV (3%), and bound every complex a little too weakly.", "water": "With outer waters, a water molecule's chemical potential is the step from (H₂O)₁₂ to (H₂O)₁₃, by the means of about 16 searches of each. Without them, it's that of one molecule in the continuum, at 55.34 mol/L.", "properties": "Charges, spins and Wiberg's bond orders are of ωB97M-V's orbitals in SMD, in intrinsic atomic orbitals that are built on the free atoms' Hartree–Fock orbitals. The frontier levels are that calculation's too, where the lowest empty one is often a diffuse state, and the dipole is about the centre of mass.", "tests": "Of 464 species that were searched again with twice the starts, 13 came out over 14 kJ/mol lower with outer waters, which is 2.5 powers of ten in a constant, and 13 as much higher. The largest fall was 25 kJ/mol. Of 925 searches of outer waters on ions that had several, 1 ended over 25 kJ/mol above their middle one, or the lower of two. Such a stray is left out, but wouldn't be noticed in a complex with a ligand, which nearly always has only one. In 189 reactions with no outer waters, ωB97M-V/def2-QZVPPD was 2.9 kJ/mol from the main method on average (4.2% of their free energies' mean size). In 189 reactions with no outer waters, ωB97M-V by Psi4 was 0.9 kJ/mol from the main method on average (1.3% of their free energies' mean size).", "runs": "The runs below include those on rival forms, whose warnings needn't apply to the forms that are used."}, "results": [{"model": "with 12 outer waters", "equation": "[Au(H₂O)₂]⁺ + CH₂N₅⁻ ⇌ [Au(CH₂N₅)(H₂O)] + H₂O", "known_error": "Against 553 binding constants that were measured, or follow from measured constants, ωB97M-V's values with 12 outer waters were 2.5 powers of ten off on average (50% of their mean size), with a mean error of +1.8. The other methods' average misses were: PBE0-D3(BJ) 3.3, r²SCAN-D4 2.9, CCSD(T) 2.5 (on 131). Between like-charged cases that differ only in the ion or the ligand, the 2741 changes were off by 67% of their measured mean size, and 92% of the 1754 of a power of ten or more had the right sign. Within one oxidation state, the 2708 changes were off by 67% of their measured mean size, and 92% of the 1736 of a power of ten or more had the right sign. The check of ωB97M-V, whose marks were 2 powers of ten, 50% and 85%, was missed. For the 270 with a ligand that we class, like this one, as binding by one donor, the mean error was +0.3, with a standard deviation of 1.9. For the 47 with this case's charges, the mean error was +0.0, with a standard deviation of 2.1. Too few have this ion or this ligand to give an error for those.", "scatter": "Independent searches of one solute's outer waters scatter by about 6 kJ/mol, which here is a standard deviation of about 1.3 in the value.", "log₁₀ K of binding": {"ωB97M-V": 13.7, "PBE0-D3(BJ)": 14.2, "r²SCAN-D4": 13.9, "CCSD(T)": 15.4}, "agreement": "The 4 methods agree in sign, and span 1.7, or 12% of ωB97M-V's value. They share the structures and the model of the water, whose errors aren't in that spread."}, {"model": "with no outer waters", "equation": "[Au(H₂O)₂]⁺ + CH₂N₅⁻ ⇌ [Au(CH₂N₅)(H₂O)] + H₂O", "known_error": "Against 553 binding constants that were measured, or follow from measured constants, ωB97M-V's values with no outer waters were 9.3 powers of ten off on average (185% of their mean size), with a mean error of +9.3. The other methods' average misses were: PBE0-D3(BJ) 10.0, r²SCAN-D4 10.1, LC-ωPBE-D3(BJ) 10.4, CCSD(T) 9.1 (on 188). Between like-charged cases that differ only in the ion or the ligand, the 2741 changes were off by 121% of their measured mean size, and 93% of the 1754 of a power of ten or more had the right sign. Within one oxidation state, the 2708 changes were off by 120% of their measured mean size, and 93% of the 1736 of a power of ten or more had the right sign. The check of ωB97M-V, whose marks were 2 powers of ten, 50% and 85%, was missed. For the 270 with a ligand that we class, like this one, as binding by one donor, the mean error was +6.9, with a standard deviation of 5.1. For the 47 with this case's charges, the mean error was +7.4, with a standard deviation of 4.2. Too few have this ion or this ligand to give an error for those.", "log₁₀ K of binding": {"ωB97M-V": 15.8, "PBE0-D3(BJ)": 18.1, "r²SCAN-D4": 18.4, "LC-ωPBE-D3(BJ)": 17.3, "CCSD(T)": 17.5}, "agreement": "The 5 methods agree in sign, and span 2.6, or 16% of ωB97M-V's value. They share the structures and the model of the water, whose errors aren't in that spread.", "in_another_continuum": {"ωB97M-V in C-PCM": 18.0}}], "free_energy's_parts_kJ_per_mol": {"ωB97M-V energy in a vacuum": -523.0, "ωB97M-V SMD solvation": 414.9, "B3LYP-D4 nuclear motion, with spin and symmetry": 17.6, "total with no outer waters": -90.4, "ωB97M-V change to the model with outer waters": 12.1, "total with 12 outer waters": -78.4}, "species": [{"species": "[Au(H₂O)₂]⁺", "spin": "singlet", "coordination_number": 2, "shape": "linear", "bonds_to_the_centre": [{"donor": "H₂O", "B3LYP-D4_lengths_Å": [2.071, 2.071], "ωB97M-V_bond_orders": [0.32, 0.32]}], "ωB97M-V_charges_e": {"Au": 0.61, "H₂O, on average": 0.2}, "most_positive_proton": {"on": "O", "ωB97M-V_charge_e": 0.456, "B3LYP-D4_bond_length_Å": 0.975}, "ωB97M-V_levels_eV": {"highest filled": -10.307, "lowest empty": 0.31}, "ωB97M-V_dipole_D": 3.7, "ωB97M-V_SMD_solvation_energy_kJ_per_mol": -307.2, "CCSD_T1_diagnostic": 0.0131, "B3LYP-D4_zero_point_energy_kJ_per_mol": 132.3, "symmetry_number": 2, "searched": {"relaxations by the learned potential": 264, "constitutions ranked by DFT": 5, "forms that DFT began to relax": 6}, "its_clusters_with_outer_waters": [{"hydrogen_bonds_given_to_the_outer_waters": 4, "hydrogen_bonds_taken_from_them": 1, "ωB97M-V_charge_on_them_e": 0.39, "B3LYP-D4_bonds_to_the_centre_Å": {"H₂O": [2.047, 2.049]}, "ωB97M-V_chemical_potential_less_that_with_no_outer_waters_kJ_per_mol": -19.6}, {"hydrogen_bonds_given_to_the_outer_waters": 4, "hydrogen_bonds_taken_from_them": 0, "ωB97M-V_charge_on_them_e": 0.42, "B3LYP-D4_bonds_to_the_centre_Å": {"H₂O": [2.046, 2.055]}, "ωB97M-V_chemical_potential_less_that_with_no_outer_waters_kJ_per_mol": -24.2}, {"hydrogen_bonds_given_to_the_outer_waters": 4, "hydrogen_bonds_taken_from_them": 0, "ωB97M-V_charge_on_them_e": 0.4, "B3LYP-D4_bonds_to_the_centre_Å": {"H₂O": [2.044, 2.048]}, "ωB97M-V_chemical_potential_less_that_with_no_outer_waters_kJ_per_mol": -22.8}]}, {"species": "CH₂N₅⁻", "spin": "singlet", "most_positive_proton": {"on": "N", "ωB97M-V_charge_e": 0.323, "B3LYP-D4_bond_length_Å": 1.018}, "ωB97M-V_most_negative_donor's_charge_e": -0.46, "ωB97M-V_levels_eV": {"highest filled": -8.246, "lowest empty": 1.527}, "ωB97M-V_dipole_D": 6.86, "ωB97M-V_SMD_solvation_energy_kJ_per_mol": -283.6, "CCSD_T1_diagnostic": 0.0136, "B3LYP-D4_zero_point_energy_kJ_per_mol": 131.9, "symmetry_number": 1, "searched": {"relaxations by the learned potential": 176, "constitutions ranked by DFT": 1, "forms that DFT began to relax": 3}, "its_clusters_with_outer_waters": [{"hydrogen_bonds_given_to_the_outer_waters": 1, "hydrogen_bonds_taken_from_them": 5, "ωB97M-V_charge_on_them_e": -0.41, "ωB97M-V_chemical_potential_less_that_with_no_outer_waters_kJ_per_mol": 4.0}, {"hydrogen_bonds_given_to_the_outer_waters": 1, "hydrogen_bonds_taken_from_them": 6, "ωB97M-V_charge_on_them_e": -0.39, "ωB97M-V_chemical_potential_less_that_with_no_outer_waters_kJ_per_mol": 0.6}, {"hydrogen_bonds_given_to_the_outer_waters": 2, "hydrogen_bonds_taken_from_them": 6, "ωB97M-V_charge_on_them_e": -0.38, "ωB97M-V_chemical_potential_less_that_with_no_outer_waters_kJ_per_mol": 3.7}]}, {"species": "[Au(CH₂N₅)(H₂O)]", "spin": "singlet", "coordination_number": 2, "shape": "linear", "opposite_each_other": ["H₂O and ring N (like atom 1) of CH₂N₅"], "bonds_to_the_centre": [{"donor": "ring N (like atom 1) of CH₂N₅", "B3LYP-D4_lengths_Å": [1.999], "ωB97M-V_bond_orders": [0.49]}, {"donor": "H₂O", "B3LYP-D4_lengths_Å": [2.09], "ωB97M-V_bond_orders": [0.27]}], "ωB97M-V_charges_e": {"Au": 0.52, "CH₂N₅": -0.7, "H₂O": 0.18}, "most_positive_proton": {"on": "O", "ωB97M-V_charge_e": 0.453, "B3LYP-D4_bond_length_Å": 0.974}, "ωB97M-V_levels_eV": {"highest filled": -8.83, "lowest empty": 0.752}, "ωB97M-V_dipole_D": 17.62, "ωB97M-V_SMD_solvation_energy_kJ_per_mol": -145.1, "CCSD_T1_diagnostic": 0.0141, "B3LYP-D4_zero_point_energy_kJ_per_mol": 204.8, "symmetry_number": 1, "searched": {"relaxations by the learned potential": 220, "constitutions ranked by DFT": 19, "forms that DFT began to relax": 9}, "other_forms": [{"form": "[Au(CH₃N₅)(OH)]", "spin": "singlet", "shape": "linear", "donors": {"ring N (like atom 1) of CH₃N₅": 1, "OH": 1}, "the_ligands'_movable_protons_are_on": {"ring N (like atom 1)": 1}, "free_energy_above_it_with_no_outer_waters_kJ_per_mol": {"ωB97M-V": 5.5, "PBE0-D3(BJ)": -2.7, "r²SCAN-D4": -6.5, "LC-ωPBE-D3(BJ)": -2.5}}], "B3LYP-D4_atoms_Å": "Au 0.000 0.000 0.000; N -3.126 1.024 -1.079; C -2.797 -0.296 -1.193; N -1.632 -0.844 -0.786; N -1.733 -2.180 -1.017; N -2.895 -2.403 -1.531; N -3.597 -1.257 -1.661; H -3.891 1.334 -1.672; H -2.350 1.679 -1.026; O 1.731 0.837 0.817; H 2.112 1.538 0.258; H 1.582 1.245 1.690", "forms_compared_with_outer_waters": {"about": "Each is from its own search, and as DFT left it. Their free energies are by ωB97M-V and the learned potential's vibrations, and are unsure by about 10 kJ/mol. ", "forms": [{"form": "[Au(CH₂N₅)(H₂O)]", "spin": "singlet", "shape": "linear", "donors": {"ring N (like atom 1) of CH₂N₅": 1, "H₂O": 1}, "free_energy_kJ_per_mol": 0}, {"form": "[Au(CH₃N₅)(OH)]", "spin": "singlet", "shape": "linear", "donors": {"ring N (like atom 1) of CH₃N₅": 1, "OH": 1}, "the_ligands'_movable_protons_are_on": {"ring N (like atom 1)": 1}, "free_energy_kJ_per_mol": 25}]}, "its_clusters_with_outer_waters": [{"hydrogen_bonds_given_to_the_outer_waters": 2, "hydrogen_bonds_taken_from_them": 4, "ωB97M-V_charge_on_them_e": -0.07, "B3LYP-D4_bonds_to_the_centre_Å": {"ring N (like atom 1) of CH₂N₅": [2.01], "H₂O": [2.058]}, "ωB97M-V_chemical_potential_less_that_with_no_outer_waters_kJ_per_mol": -16.4}], "the_first_cluster's_B3LYP-D4_atoms_Å": "Au 0.000 0.000 0.000; N -1.909 2.376 -1.640; C -1.541 1.253 -2.330; N -0.809 0.243 -1.824; N -0.749 -0.699 -2.785; N -1.411 -0.280 -3.808; N -1.928 0.935 -3.569; H -2.244 3.139 -2.227; H -1.244 2.685 -0.932; O 0.828 -0.232 1.870; H 0.106 -0.127 2.566; H 1.200 -1.168 1.963; O -4.596 -0.480 -2.372; H -4.443 0.084 -1.571; H -4.081 -0.047 -3.071; O 0.368 -3.220 -2.443; H 0.064 -2.286 -2.582; H 1.233 -3.286 -2.875; O -3.203 -0.566 1.863; H -4.011 -0.747 2.368; H -2.964 -1.434 1.439; O 0.066 -3.848 0.243; H -0.844 -3.513 0.420; H 0.235 -3.619 -0.700; O -4.135 1.101 -0.175; H -3.395 1.635 -0.532; H -3.743 0.544 0.536; O 1.701 -2.691 2.025; H 1.139 -3.144 1.334; H 2.616 -2.785 1.720; O -1.163 0.109 3.545; H -1.939 -0.150 2.983; H -1.170 -0.508 4.293; O -2.015 -4.110 -3.636; H -1.127 -3.921 -3.261; H -2.082 -3.506 -4.411; O -3.662 -2.996 -1.710; H -3.947 -2.099 -2.008; H -3.081 -3.361 -2.421; O -3.331 2.490 -5.442; H -2.672 3.081 -5.835; H -2.821 1.944 -4.792; O -2.205 -2.215 -5.673; H -1.883 -1.465 -5.112; H -1.540 -2.315 -6.371; O -2.525 -2.924 0.696; H -2.948 -2.953 -0.213; H -2.965 -3.627 1.199"}], "run_times": ["a search by a learned potential (OrbMol-v2, with a cheap continuum), with single points by B3LYP-D4 in C-PCM water in PySCF, 3 runs (3 to 8 atoms): 18 to 96 s each on 8 vCPUs (AMD EPYC).", "relaxation of the likeliest forms by B3LYP-D4 in C-PCM water, in PySCF, 4 runs (3 to 10 atoms): 17 to 96 s each on 4 vCPUs (AMD EPYC).", "a search by a learned potential (OrbMol-v2, with a cheap continuum), with single points and forces by B3LYP-D4 in C-PCM water in PySCF (10 atoms): 76 s on 8 vCPUs (AMD EPYC).", "vibrations by B3LYP-D4 in C-PCM water, in PySCF, 3 runs (3 to 8 atoms): 5 to 66 s each on 4 vCPUs (AMD EPYC).", "def2-TZVPD single points in PySCF, in four functionals in SMD water, and in ωB97M-V also in C-PCM and a vacuum, 7 runs (3 to 12 atoms): 11 to 273 s each on 4 vCPUs (AMD EPYC, Intel Xeon).", "a search for forms with more bound waters by a learned potential (OrbMol-v2, with a cheap continuum), with single points by B3LYP-D4 in C-PCM water in PySCF, 2 runs (10 to 15 atoms): 23 to 58 s each on 8 vCPUs (AMD EPYC, Intel Xeon).", "a search of outer waters by a learned potential (OrbMol-v2, with a cheap continuum), 8 runs (43 to 48 atoms): 537 to 1,031 s each on 32 vCPUs (AMD EPYC).", "relaxation with outer waters by B3LYP-D4 in C-PCM water, in PySCF, 8 runs (43 to 48 atoms): 338 to 665 s each on 16 vCPUs (AMD EPYC, Intel Xeon).", "vibrations with outer waters by B3LYP-D4 in C-PCM water, in PySCF, 8 runs (43 to 48 atoms): 1,168 to 1,726 s each on 32 vCPUs (AMD EPYC, Intel Xeon).", "def2-TZVPD single points in PySCF, in three functionals in SMD water, 3 runs (43 atoms): 1,108 to 1,358 s each on 8 vCPUs (AMD EPYC, Intel Xeon).", "def2-TZVPD single points in PySCF, in three functionals in SMD water, 5 runs (44 to 48 atoms): 691 to 1,773 s each on 16 vCPUs (AMD EPYC, Intel Xeon).", "a search by a learned potential (OrbMol-v2, with a cheap continuum), with single points and forces by B3LYP-D4 in C-PCM water in PySCF (15 atoms): 219 s on 16 vCPUs (Intel Xeon).", "relaxation of the likeliest forms by B3LYP-D4 in C-PCM water, in PySCF (15 atoms): 377 s on 8 vCPUs (AMD EPYC).", "vibrations by B3LYP-D4 in C-PCM water, in PySCF, 2 runs (12 atoms): 104 to 138 s each on 16 vCPUs (AMD EPYC)."]}